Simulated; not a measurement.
{"formula": "NiRuSe4", "space_group": "P2_1/c", "property": "phonon spectrum", "method": {"name": "harmonic phonons by finite displacements in r²SCAN", "program": "The DFT code for the forces and phonopy 4.13 for the interpolation, with our own scripts for the force constants and sums", "known_error": "In our tests on crystals that r²SCAN makes magnetic metals, the highest optical frequency at Γ, without any longitudinal shift, was typically 4% from the measured one and at worst 19% (12 crystals), but it gave a stable ferromagnet (hcp Co) a large imaginary mode in two programs."}, "notes": ["The force constants are from frozen waves at 8 distinct wavevectors, on a superlattice that is at least 12 Å across.", "The sums over the modes are given whether or not the crystal survives to each temperature, and leave out anharmonicity, thermal expansion and the spins' part.", "The k-points can move a metal's low modes far: in our tests a denser mesh raised one by half in one metal, and made a large imaginary one real in another.", "The spectrum is that of this magnetic state, and weak moments that the real metal lacks could hide an instability.", "An instability that the Fermi surface causes between the calculated wavevectors could be missed, as could a weak one to a uniform strain.", "The Debye temperature is that of a Debye spectrum with the same mean frequency, and can lie far from the usual one, which rests on the sound waves.", "The dispersion's lines are in the reciprocal axes of the conventional cell, and run from Γ up to the wave that doubles the primitive cell. A point with * is interpolated, which is least sure for the lowest branches, and can make a real mode imaginary. Without the LO–TO splitting, its longitudinal modes may be too low at ζ = 0, and any interpolated point is less sure.", "Wavevectors q are in the reciprocal axes of the conventional cell.", "The remaining notes are on the crystal's structure and ground state.", "r²SCAN's large moments can open a gap in a chalcogenide or pnictide of Fe, Co or Ni that is really a metal, as FeSe is, though a real gap may also be over twice as wide.", "r²SCAN can choose the wrong magnetic order, or give one to a crystal that really has none."], "caution": "Some of these results are doubtful; see the notes after them.", "structure": {"cell": {"a": 6.002, "b": 6.006, "c": 6.004, "beta": 90.21}, "sites": [["Ni", "2a", 0, 0, 0], ["Ru", "2d", 0.5, 0, 0.5], ["Se", "4e", 0.1194, 0.115, 0.3866], ["Se", "4e", 0.3871, 0.6204, 0.3789]], "relaxed_in": "r²SCAN", "starting_structure": "a calculated one, made by putting other elements into a structure from the Materials Project or the Crystallography Open Database and relaxing it with the learned potential PET-OMat"}, "values": {"has_imaginary_modes": false, "highest_frequency_cm-1": 269, "optical_frequencies_at_gamma_cm-1": [111, 113, 119, 124, 129, 137, 162, 164, 171, 172, 175, 178, 178, 182, 185, 186, 190, 198, 199, 204, 210, 212, 217, 221, 224, 231, 237, 243, 248, 251, 252, 254, 259], "frequencies_at_zone_boundary_cm-1": {"q = (1/2, 0, 0)": [72, 73, 78, 82, 121, 130, 137, 144, 145, 146, 148, 158, 161, 165, 165, 166, 183, 186, 188, 198, 201, 204, 208, 210, 215, 217, 221, 221, 235, 238, 241, 247, 250, 260, 264, 268], "q = (0, 1/2, 0)": [75, 75, 81, 81, 129, 129, 140, 140, 145, 145, 150, 150, 158, 158, 168, 168, 187, 187, 192, 192, 200, 200, 208, 208, 217, 217, 232, 232, 237, 237, 244, 244, 252, 252, 258, 258], "q = (0, 0, 1/2)": [76, 76, 80, 80, 129, 129, 138, 138, 141, 141, 152, 152, 164, 164, 168, 168, 183, 183, 194, 194, 196, 196, 206, 206, 218, 218, 235, 235, 238, 238, 244, 244, 250, 250, 258, 258], "q = (0, 1/2, 1/2)": [100, 100, 113, 113, 115, 115, 125, 125, 148, 148, 151, 151, 163, 163, 164, 164, 175, 175, 186, 186, 201, 201, 209, 209, 220, 220, 228, 228, 241, 241, 252, 252, 252, 252, 262, 262], "q = (1/2, 1/2, 0)": [102, 102, 110, 110, 116, 116, 130, 130, 140, 140, 148, 148, 159, 159, 171, 171, 180, 180, 191, 191, 198, 198, 208, 208, 217, 217, 228, 228, 238, 238, 246, 246, 257, 257, 266, 266], "q = (1/2, 0, 1/2)": [106, 106, 108, 108, 117, 117, 128, 128, 137, 137, 148, 148, 164, 164, 169, 169, 184, 184, 189, 189, 196, 196, 207, 207, 216, 216, 232, 232, 238, 238, 242, 242, 258, 258, 266, 266], "q = (1/2, 1/2, 1/2)": [114, 114, 124, 124, 125, 125, 129, 129, 136, 136, 142, 142, 150, 150, 176, 176, 180, 180, 184, 184, 193, 193, 209, 209, 221, 221, 225, 225, 240, 240, 243, 243, 262, 262, 269, 269]}, "dispersion_cm-1": {"(ζ, 0, 0)": {"ζ = 0": [0, 0, 0, 111, 113, 119, 124, 129, 137, 162, 164, 171, 172, 175, 178, 178, 182, 185, 185, 190, 198, 199, 204, 211, 212, 217, 221, 224, 231, 237, 243, 248, 251, 252, 254, 259], "ζ = 1/4*": [40, 40, 74, 104, 108, 123, 130, 134, 138, 155, 159, 160, 170, 170, 173, 174, 179, 185, 192, 194, 199, 200, 204, 210, 213, 221, 222, 226, 229, 238, 245, 248, 249, 253, 262, 262], "ζ = 1/2": [72, 73, 78, 82, 121, 130, 137, 144, 145, 146, 148, 158, 161, 165, 165, 166, 183, 186, 188, 198, 201, 204, 208, 210, 215, 217, 221, 221, 235, 238, 241, 247, 250, 260, 264, 268]}, "(0, ζ, 0)": {"ζ = 0": [0, 0, 0, 111, 113, 119, 124, 129, 137, 162, 164, 171, 172, 175, 178, 178, 182, 185, 185, 190, 198, 199, 204, 211, 212, 217, 221, 224, 231, 237, 243, 248, 251, 252, 254, 259], "ζ = 1/4*": [40, 43, 76, 102, 111, 121, 129, 133, 140, 157, 157, 160, 160, 168, 176, 178, 182, 182, 194, 194, 199, 200, 205, 206, 215, 217, 227, 229, 235, 240, 241, 249, 251, 253, 255, 257], "ζ = 1/2": [75, 75, 81, 81, 129, 129, 140, 140, 145, 145, 150, 150, 158, 158, 168, 168, 187, 187, 192, 192, 200, 200, 208, 208, 217, 217, 232, 232, 237, 237, 244, 244, 252, 252, 258, 258]}, "(0, 0, ζ)": {"ζ = 0": [0, 0, 0, 111, 113, 119, 124, 129, 137, 162, 164, 171, 172, 175, 178, 178, 182, 185, 185, 190, 198, 199, 204, 211, 212, 217, 221, 224, 231, 237, 243, 248, 251, 252, 254, 259], "ζ = 1/4*": [40, 43, 75, 106, 107, 126, 130, 131, 138, 150, 158, 162, 168, 169, 177, 178, 181, 184, 188, 196, 197, 198, 204, 205, 214, 220, 223, 233, 238, 238, 243, 245, 252, 253, 255, 257], "ζ = 1/2": [76, 76, 80, 80, 129, 129, 138, 138, 141, 141, 152, 152, 164, 164, 168, 168, 183, 183, 194, 194, 196, 196, 206, 206, 218, 218, 235, 235, 238, 238, 244, 244, 250, 250, 258, 258]}}, "density_of_states": {"bin_width_cm-1": 20, "percent_of_modes": [0, 0, 1, 2, 4, 6, 12, 11, 11, 13, 12, 11, 15, 4]}, "mean_frequency_cm-1": 182, "mean_frequency_by_element_cm-1": {"Ni": 161, "Ru": 199, "Se": 184}, "debye_temperature_of_the_mean_frequency_K": 350, "widest_gap_cm-1": 0, "zero_point_energy_meV_per_atom": 33.9, "vibrational_free_energy_meV_per_atom": {"50 K": 34, "100 K": 31, "200 K": 15, "298 K": -11, "600 K": -135, "1000 K": -358}, "vibrational_entropy_J_per_K_mol_atoms": {"50 K": 1.8, "100 K": 8.5, "200 K": 21.3, "298 K": 30.2, "600 K": 47.0, "1000 K": 59.7}, "isochoric_heat_capacity_J_per_K_mol_atoms": {"50 K": 5.0, "100 K": 14.5, "200 K": 21.5, "298 K": 23.3, "600 K": 24.5, "1000 K": 24.8}, "isochoric_specific_heat_at_298_K_J_per_g_K": 0.294, "mean_on_site_force_constant_N_per_m": {"Ni": 94, "Ru": 256, "Se": 170}, "rms_displacement_along_one_axis_at_298_K_Å": {"Ni": 0.079, "Ru": 0.057, "Se": 0.066}, "rms_displacement_along_one_axis_at_0_K_Å": {"Ni": 0.044, "Ru": 0.031, "Se": 0.036}, "rms_displacement_by_axis_at_298_K_Å": {"Ni": {"a": 0.08, "b": 0.079, "c": 0.08}, "Ru": {"a": 0.058, "b": 0.056, "c": 0.056}, "Se": {"a": 0.066, "b": 0.066, "c": 0.066}}}, "ground_state": {"method": "r²SCAN", "program": "dft", "energy_above_hull_meV_per_atom": 8, "magnetic_order": "antiferromagnetic"}, "notes_on_the_results": {"notes": ["With so small a gap the electrons are smeared by 0.15 eV, as a metal's are, which can put some of them across it.", "The band gap in r²SCAN is too small for Born charges, so the LO–TO splitting is left out near Γ, and the top of each band of modes may be too low. So may the highest frequency, and any gap between the bands may be too wide or not be real.", "The zone's boundary is listed only where a wave doubles the cell. The softest mode there has 63% of its kinetic energy on Se and 37% on Ru, and moves the atoms mostly along c.", "The spectrum has no gap wider than 6 cm⁻¹.", "It's calculated as a metal, without LO–TO splitting, so if the real crystal has a gap, the top of each band of modes may be too low.", "The forces are those of its calculated antiferromagnetic order at 0 K."]}, "run_times": {"this_property": ["r²SCAN single point, 92 runs (spin-polarised): from 46 s (12 atoms, 384 k-points) to 15 min (24 atoms, 192 k-points) on 16 vCPUs, summing to 5.9 h.", "phonopy, phonon spectrum and thermal properties from given force constants (12 atoms): 2 s on 4 vCPUs (Intel Xeon).", "phonopy, phonon density of states from given force constants (12 atoms): 1 s on 4 vCPUs (Intel Xeon).", "phonopy, phonon dispersion from given force constants (12 atoms): 1 s on 4 vCPUs (Intel Xeon).", "Together these used 95 vCPU-hours."]}}